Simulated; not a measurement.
{"formula": "Ag2GaAlS4", "space_group": "I-4", "property": "band gap under pressure", "method": {"name": "r²SCAN, from cells of slightly less and more volume with the shape and atoms relaxed, at 0 K", "program": "dft", "known_error": "In our tests of r²SCAN on nine mostly stiff crystals without moments, the gap's dE/d ln V was on average 1.0 eV from the measured one and its dE/dP 7 meV per GPa, though a soft crystal's error per GPa can be many times that."}, "notes": ["The remaining notes are on the crystal's structure and ground state.", "r²SCAN puts Cu's and Ag's filled d levels too high, so such a compound's gap is typically 0.6 to 1.1 eV too narrow, and can close."], "structure": {"cell": {"a": 5.746, "c": 10.355}, "sites": [["Ag", "2a", 0, 0, 0], ["Ag", "2c", 0, 0.5, 0.25], ["Ga", "2b", 0, 0, 0.5], ["Al", "2d", 0, 0.5, 0.75], ["S", "8g", 0.2077, 0.2514, 0.6262]], "relaxed_in": "r²SCAN", "starting_structure": "a calculated one from the Open Quantum Materials Database"}, "values": {"gap_slope_with_pressure_meV_per_GPa": 47.3, "gap_slope_with_log_volume_eV": -3.28, "least_direct_gap_slope_with_log_volume_eV": -3.28, "hydrostatic_bulk_modulus_GPa": 69.3}, "ground_state": {"method": "r²SCAN", "program": "dft", "energy_above_hull_meV_per_atom": 1, "band_gap_eV": 2.05, "magnetic_order": "none"}, "notes_on_the_results": {"notes": ["With 2% less and more volume (steps of 0.02 in ln V), and the shape and atoms relaxed, the pressure changes by +1.45 and −1.32 GPa, which is a bulk modulus of 69.3 GPa. Each 1% of volume changes a by 0.28% and c by 0.43%.", "The r²SCAN gap changes by +66 meV when squeezed and by −65 meV when stretched, so dE/d ln V is −3.28 eV and dE/dP is 47.3 meV per GPa.", "The gap stays direct, so the least direct gap has nearly the same slope."]}, "run_times": {"this_property": ["r²SCAN relaxation in a fixed cell, 7 runs (8 atoms, 245 k-points): from 4 s (1 step) to 18 s (3 steps) on 16 vCPUs, summing to 55 s.", "r²SCAN single point with band energies, 3 runs (8 atoms, 4×4×4 k-mesh, bands at 44 k-points): 7 to 9 s each on 4 vCPUs (AMD EPYC), summing to 25 s.", "Together these used 16 vCPU-minutes."]}}